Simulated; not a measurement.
{"formula": "SrGe2S5", "space_group": "Fd-3m", "property": "refractive index and optical absorption", "method": {"name": "r²SCAN+rVV10 by independent particles, moved to HSE06's gap, without excitons, local fields, phonons or spin–orbit coupling", "program": "dft", "known_error": "In our tests on 54 crystals with direct gaps over 1.2 eV, it missed the refractive index measured below the gap by 3% on average, while Abbe numbers were about a quarter too high, and absorption near the edge was often only half the measured."}, "notes": ["The onsets share the error of HSE06's gap. In our tests on 150 semiconductors to which it gave 1 to 4 eV, HSE06 missed the measured gap by 0.3 eV on average, and was up to about 1 eV too narrow in ionic ones.", "The remaining notes are on the crystal's structure and ground state.", "The gap in r²SCAN+rVV10 is typically 20 to 30% too narrow, by our tests."], "values": {"refractive_index_at_long_wavelengths": 2.27, "electronic_permittivity": 5.14, "refractive_index_at_589_nm": 2.37, "abbe_number": 17, "onset_of_direct_absorption_at_1_per_μm_eV": 3.53, "onset_above_band_gap_eV": 0.26, "onset_of_direct_absorption_at_10_per_μm_eV": 3.99, "direct_absorption_at_589_nm_per_μm": 0, "efficiency_of_an_ideal_solar_cell_0.5_μm_thick_by_direct_absorption_percent": 1.2}, "structure": {"origin_choice": 2, "cell": {"a": 14.666}, "sites": [["Sr", "16c", 0, 0, 0], ["Ge", "32e", 0.2903, 0.2903, 0.2903], ["S", "32e", 0.2059, 0.2059, 0.2059], ["S", "48f", 0.4472, 0.125, 0.125]], "relaxed_in": "r²SCAN+rVV10", "starting_structure": "a guess, made by putting other elements into another crystal's structure, and relaxing or resizing it with learned potentials"}, "ground_state": {"method": "r²SCAN+rVV10", "program": "dft", "energy_above_hull_meV_per_atom": 3, "magnetic_order": "none"}, "notes_on_the_results": {"notes": ["Every transition is moved up by 0.73 eV, which makes the least direct gap 3.28 eV, as in HSE06. That is also its band gap.", "The transition across r²SCAN+rVV10's least direct gap, at L, is forbidden or nearly so: its Kane energy 2|p|²/m is under 0.01 eV. The first transition at that point whose mean Kane energy is 1 eV or more lies 1.02 eV higher.", "Up to 10 eV, the mean ε₂, smoothed, has peaks of 5.4 at 5.0 eV, 8.6 at 6.1 eV and 9.2 at 8.0 eV."]}, "run_times": {"this_property": ["HSE06 single point with band energies (32 atoms, 16 k-points, bands at 2 k-points): 56 s on 16 vCPUs (AMD EPYC).", "r²SCAN+rVV10 single point with independent-particle optics (32 atoms, 3×3×3 k-mesh, 164 empty bands): 3.7 min on 16 vCPUs (AMD EPYC).", "r²SCAN+rVV10 single point with independent-particle optics (32 atoms, 3×3×3 k-mesh, 1 k-point for the optics, 83 empty bands): 61 s on 4 vCPUs (AMD EPYC).", "Together these used 78 vCPU-minutes."]}}